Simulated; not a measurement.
{"formula": "Na2ZnSi2O6", "space_group": "C2/c", "property": "elastic stiffness", "method": {"name": "r²SCAN, from the stresses under strains of about 1% with the atoms relaxed, at 0 K", "program": "dft", "known_error": "In our tests of r²SCAN on semiconductors and insulators without moments, the bulk modulus was typically 6% from the measured one (167 crystals), and the shear modulus 4%, mostly too high (57)."}, "notes": ["The constants are the independent ones, in Voigt's notation, with x along a and y in the plane of a and b.", "The first three moduli are a polycrystal's, as Hill's means of Reuss's and Voigt's bounds, and they give the sound speeds and the Debye temperature. The hydrostatic bulk modulus is a single crystal's, in the limit of zero pressure. The minimum conductivity is Cahill's estimate of what vibrations alone would carry in the same solid fully disordered, at high temperature, and isn't the crystal's.", "An elastically stable crystal can still have unstable vibrations.", "The remaining notes are on the crystal's structure and ground state.", "A real form can lie above another if it is made at high pressure or temperature. DFT can also misrank two forms, as r²SCAN puts rutile above anatase, and hcp Co above bcc.", "The gap in r²SCAN is typically 20 to 30% too narrow, by our tests."], "values": {"bulk_modulus_GPa": 76.6, "shear_modulus_GPa": 33.8, "young_modulus_GPa": 88.4, "poisson_ratio": 0.31, "elastically_stable": true, "elastic_constants_GPa": {"C11": 108, "C12": 55.2, "C13": 59.8, "C22": 125, "C23": 51.9, "C33": 148, "C44": 24.5, "C55": 48.8, "C66": 37.4, "C15": 13.1, "C25": 22.0, "C35": 7.0, "C46": 11.2}, "density_g_per_cm3": 3.03, "hydrostatic_bulk_modulus_GPa": 73.8, "bulk_modulus_bounds_GPa": [73.8, 79.4], "shear_modulus_bounds_GPa": [31.2, 36.4], "universal_anisotropy_index": 0.91, "bulk_over_shear_modulus": 2.27, "young_moduli_along_x_y_z_GPa": [72.3, 87.8, 110], "linear_compressibilities_along_x_y_z_per_TPa": [5.57, 5.06, 2.94], "longitudinal_sound_speed_km_per_s": 6.34, "transverse_sound_speed_km_per_s": 3.34, "mean_sound_speed_km_per_s": 3.73, "debye_temperature_K": 471, "minimum_lattice_thermal_conductivity_W_per_m_K": 1.3}, "measured": ["Measured on Na2ZnSi2O6 (zinc chkalovite, Fdd2): density 3.1 g/cm³."], "structure": {"cell": {"a": 6.135, "b": 9.523, "c": 9.905, "beta": 92.62}, "sites": [["Na", "8f", 0.0643, 0.3237, 0.1052], ["Zn", "4e", 0, 0.7297, 0.25], ["Si", "8f", 0.1523, 0.0145, 0.1384], ["O", "4a", 0, 0, 0], ["O", "4e", 0, 0.0922, 0.25], ["O", "8f", 0.151, 0.3791, 0.8911], ["O", "8f", 0.2282, 0.1378, 0.6925]], "relaxed_in": "r²SCAN", "starting_structure": "a calculated one from the Materials Project"}, "ground_state": {"method": "r²SCAN", "program": "dft", "energy_above_hull_meV_per_atom": 13, "magnetic_order": "none"}, "notes_on_the_results": {"notes": ["The remaining notes are on the crystal's structure and ground state.", "The crystal lies 13 meV per atom above another structure of this formula, a measured one (COD 1527135) in space group Fdd2."]}, "run_times": {"this_property": ["r²SCAN relaxation in a fixed cell for the elastic constants, 9 runs (22 atoms, 60 k-points): from 24 s (2 steps) to 92 s (5 steps) on 4 vCPUs, summing to 8.2 min."]}}